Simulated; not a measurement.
{"formula": "Pt5In", "space_group": "Cmmm", "property": "orbital make-up of the electronic states", "method": {"name": "r²SCAN, with Löwdin's projections of the states", "program": "our DFT code", "known_error": "In our tests on 61 crystals, our DFT code and VASP agreed within 0.05 eV on a centre and 1 point on a share nine times in ten, but another choice of orbitals often changes a share by 10 to 60% of itself, and typically moves a centre by 0.1 eV, or by 0.3 for an early metal's d and 0.7 for a metal's p."}, "notes": ["Our DFT code projects the states on free atoms' orbitals, made orthogonal by Löwdin's method, and our own script averages over energy, so counts and shares are approximate.", "A shell's centre is the mean energy of the middle 80% of its filled states, over all its element's atoms, and its marks are the means around their 10% and 90% points. Its count includes its share of the bonds, so a formally empty shell has one too.", "Energies are from the Fermi level, and states are counted down to −12 eV, or −17 for In 5s and In 5p. A shell may have gaps between its marks, so its centre is a mean and needn't be a level. Weight in a distant band can pull a mark far out, and the centre too.", "Densities of states are of both spins, and are converged to about 5%, except beside narrow peaks and in dips. Those at the Fermi level are averaged over about 0.1 eV, so beside a steep edge they take in its tail.", "The rest of the states lies in shells that aren't named, such as most elements' outer s, or in no orbital, as between the atoms. Most metals' empty p shells aren't projected on, so their neighbours' counts and shares take in part of that weight.", "These states are calculated without spin–orbit coupling, which would split In 5p and Pt 5d."], "values": {"filled_shells": {"Pt 5d": {"electrons_per_atom": 9.0, "centre_eV": -3.26, "lower_mark_eV": -5.8, "upper_mark_eV": -0.9}, "In 5s": {"electrons_per_atom": 1.1, "centre_eV": -7.16, "lower_mark_eV": -9.4, "upper_mark_eV": -2.1}, "In 5p": {"electrons_per_atom": 2.1, "centre_eV": -4.84, "lower_mark_eV": -7.7, "upper_mark_eV": -1.7}}, "states_at_the_fermi_level_per_eV_per_atom": 0.97, "mean_states_per_eV_per_atom_in_ranges_from_the_fermi_level": {"−1.5 to 0 eV": 1.09, "−0.3 to 0 eV": 0.88, "0 to 0.3 eV": 0.73, "0 to 1.5 eV": 0.4}, "shares_at_the_fermi_level_percent": {"Pt 5d": 91, "In 5p": 2, "In 5s": 2, "the rest": 5}, "states_at_the_fermi_level_per_eV_per_atom_of_its_element": {"Pt 5d": 1.06, "In 5s": 0.092, "In 5p": 0.12}}, "structure": {"cell": {"a": 4.024, "b": 11.963, "c": 3.959}, "sites": [["Pt", "2a", 0, 0, 0], ["Pt", "4i", 0, 0.3299, 0], ["Pt", "4j", 0, 0.1645, 0.5], ["In", "2c", 0.5, 0, 0.5]], "relaxed_in": "r²SCAN", "starting_structure": "a calculated one from the Alexandria database"}, "ground_state": {"method": "r²SCAN", "program": "our DFT code", "energy_above_hull_meV_per_atom": 4, "magnetic_order": "none"}, "notes_on_the_results": {"notes": ["Within 1.5 eV of the Fermi level the density of states, per eV and atom and averaged over about 0.1 eV, is highest (1.56) at the lower end of that range. Within 1.5 eV of the Fermi level it is lowest (0.23) at +1.25 eV."]}, "run_times": {"this_property": ["Our DFT code, r²SCAN single point with density of states (6 atoms, 9×9×9 k-mesh, 17×17×17 k-mesh for the density of states): 20 s on 16 vCPUs (AMD EPYC)."]}}